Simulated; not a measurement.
{"formula": "YCr2O6", "space_group": "P-31m", "property": "optical response and colour of a metal", "method": {"name": "r²SCAN+U (U = 1 eV on Cr)", "program": "dft", "known_error": "In our tests on 21 metals, its reflectance near 633 nm missed the measured one by 4 percentage points in the median, but by 19 to 28 in copper, TiN and AuAl₂, and in an earlier test by 38 in VN."}, "notes": ["The spectrum is that of independent particles, without local fields or spin–orbit coupling. The free electrons' damping isn't calculated, but taken as 0.1 eV. The transitions between bands are smeared by 0.1 eV, and their lifetimes, which would smooth peaks and dips, are left out.", "A reflectance is a flat surface's at normal incidence, and the colour is that of its mirror reflection in daylight. They and ε are means over polarisations. The film is free-standing and has that mean ε, and the sunlight is AM1.5G. The sphere is far smaller than the wavelength, and a value for a range is a mean over photon energy. The dip is the lowest clear local minimum from 390 to 750 nm, and its place is only rough.", "These are the figures of the magnetic order that is given, and can change much with that order. The plasma energy and colour can be far off if the moments are false.", "The remaining notes are on the crystal's structure and ground state.", "r²SCAN+U can choose the wrong magnetic order, or give one to a crystal that really has none."], "caution": "Some of these results are doubtful; see the notes after them.", "values": {"unscreened_plasma_energy_of_free_electrons_eV": null, "polarisation_of_plasmon_and_onset": "none, as they are those of the mean ε", "lowest_plasmon_eV": null, "interband_onset_eV": null, "reflectance_percent": {"450 nm": 15, "550 nm": 16, "633 nm": 19, "650 nm": 20}, "permittivity_at_633_nm": {"ε1": 4.0, "ε2": 3.7}, "dip_in_reflectance": {"wavelength_nm": 420, "reflectance_percent": 13}, "interband_ε2": {"0.5 eV": 32, "0.75 eV": 15, "1 eV": 5.3, "1.25 eV": 1.7, "1.5 eV": 1.5, "2 eV": 3.6, "3 eV": 1.5, "5 eV": 5.8}, "colour_CIELAB": {"L*": 48, "a*": 3, "b*": 5, "C*": 6}, "sunlight_absorbed_by_an_opaque_piece_percent": 75, "daylight_through_a_10_nm_film_percent": 73, "width_of_hyperbolic_range_eV": 0.0, "absorption_of_a_small_sphere_in_water_um2_per_um3": {"400 to 700 nm": 10, "700 to 1350 nm": 13}, "mean_interband_ε2_from_800_to_2500_nm": 8.9}, "structure": {"cell": {"a": 4.946, "c": 4.793}, "sites": [["Y", "1a", 0, 0, 0], ["Cr", "2d", "1/3", "2/3", 0.5], ["O", "6k", 0.3721, 0, 0.2838]], "relaxed_in": "r²SCAN+U (U = 1 eV on Cr)", "starting_structure": "a calculated one from the Open Quantum Materials Database"}, "ground_state": {"method": "r²SCAN+U", "program": "dft", "energy_above_hull_meV_per_atom": 102, "magnetic_order": "ferromagnetic"}, "notes_on_the_results": {"notes": ["In this method it is a semimetal, whose few free carriers depend on how the Fermi level is smeared. Their plasma energy comes out about 1.3 eV (1.1 across c and 1.6 along c), which is too rough to count as a value, and the plasmon gets none either.", "Up to 8 eV, the mean ε₂ of the transitions between bands has local peaks of 3.7 at 2.0 eV, 7.7 at 5.2 eV and 6.8 at 6.2 eV. It is already over 1 at 0.3 eV, the lowest energy that is looked at, so no onset is given.", "Between 0.5 and 5 eV, a small sphere of it in water absorbs with its most prominent peak at 1.15 eV, where its cross-section for each volume is 31 μm² per μm³ and ε is −2.8 + 2.7i for the polarisation that absorbs most. The sphere's plasmon needs ε₁ near −3.5 and a small ε₂.", "From 6.45 eV to 7.21 eV, ε₁ is negative for one polarisation and positive for another, and that is the widest of several such stretches. But to count as hyperbolic it has to be larger in size than ε₂ in both, and no such range is 0.05 eV wide. Within that stretch it comes nearest at 7.12 eV, where ε is −0.65 + 3.8i across c and 0.93 + 3.7i along c.", "The remaining notes are on the crystal's structure and ground state.", "The Cr ions lie on a symmetry axis and, by a rough count from the net moment, may have their d level partly filled, and no run started from a Jahn–Teller distortion that alternates from ion to ion. So r²SCAN+U could have missed a gap that needs such a distortion, or an order of the orbitals or charges.", "The crystal comes out as a metal with its U, which suits insulators: a U favours moments, and an order of charges or orbitals that would open a gap can be missed."]}, "run_times": {"this_property": ["r²SCAN+U single point with independent-particle optics (9 atoms, 1,200 k-points, 89 bands, k·p interpolation between the k-points, spin-polarised): 26 s on 16 vCPUs (AMD EPYC)."]}}